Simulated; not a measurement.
{"formula": "Nb3Al2C", "space_group": "P4_132", "property": "dilute substitutional solute", "of": {"solute": "Si"}, "method": {"name": "r²SCAN supercell, relaxed in a fixed cell and corrected for its strain", "program": "dft", "known_error": "In pure non-magnetic metals, plain r²SCAN missed 22 measured heats of solution by 0.13 eV on average and up to 0.5, 32 changes of volume by 0.6 Å³ and up to 3.8, with transition metals' the worst, and 18 bindings with a vacancy by 0.07 eV and up to 0.2, and all three heats at saturation were 0.3 to 0.7 eV too high; no compound was checked."}, "notes": ["One atom of Si took the place of one of Al or C or Nb in a supercell of 48 atoms that repeats every 10.0 Å, and the atoms were relaxed in the fixed cell. Each of three unlike sites was calculated."], "values": {"replaces": "Al", "heat_of_solution_from_its_element_eV": -0.5, "chemical_potential_of_the_replaced_atom_for_that_heat_from_its_element_eV": -0.69, "heat_of_solution_at_saturation_eV": 0.92, "change_of_volume_Å3_per_solute_atom": -3.1}, "structure": {"cell": {"a": 7.095}, "sites": [["Nb", "12d", 0.125, 0.2056, 0.4556], ["Al", "8c", 0.0708, 0.0708, 0.0708], ["C", "4a", 0.375, 0.375, 0.375]], "relaxed_in": "r²SCAN", "starting_structure": "a calculated one from the Materials Project"}, "ground_state": {"method": "r²SCAN", "program": "dft", "energy_above_hull_meV_per_atom": 0, "magnetic_order": "none"}, "notes_on_the_results": {"notes": ["Its heat of solution on Al is −0.50 eV, counted from Si (space group Fd-3m), so dissolving it gives off heat. That is for the growth of the host that favours the solute most, with a chemical potential, counted from the element at 0 K, of −0.69 eV for Al, in equilibrium with solid Nb₂Al from the Materials Project and solid Nb₂C from the Materials Project. The heat would be 0.82 eV on C and 2.46 eV on Nb, in the growth that favours each. So those differences needn't be site preferences. The Si prefers the site of Al to that of C by 1.38 eV where the host is grown poorest in Al, the site of Al to that of C by 1.18 eV where it is poorest in C, and the site of Al to that of C by 1.61 eV where it is poorest in Nb. At saturation the heat on Al is 0.92 eV, with chemical potentials, counted from the elements at 0 K, of −1.22 eV for Si and −0.49 eV for Al, in equilibrium with solid NbAl₃ from the Materials Project, solid Nb₆C₅ from the Materials Project and solid Nb₅Si₃ from the Materials Project. The higher the heat at saturation, the less dissolves.", "With the Si on Al, relaxing moves the nearest atoms: 3 Al by under 0.01 Å; 9 Nb by 0.02 Å inwards. The Si ends 0.03 Å off the site, and as nearest neighbours has 3 Al at 2.62 Å and 9 Nb at 2.87 to 3.01 Å. By the cell's stress and the host's bulk modulus, each atom of Si would shrink the crystal by 3.1 Å³, or 21% of a mean atom's volume. This state has no moments, and no run started with one on the solute.", "On C the Si would change the volume by +16.1 Å³, and has 6 Nb at 2.41 Å. On Nb it would change the volume by −4.9 Å³, and has 2 C at 2.09 Å.", "No site between the atoms was calculated. Each cell was relaxed again after the Si had been pushed 0.3 Å off its place, so that no symmetry could hold it. That gained no more than 0.02 eV. A lower form may still have been missed. Zero-point motion and the entropy of vibrations are left out."]}, "run_times": {"this_property": ["Choice of a supercell: 2 s on 16 vCPUs (Intel Xeon).", "r²SCAN single point, 9 runs: from 13 s (24 atoms, 432 k-points) to 2.4 min (48 atoms, 6×6×6 k-mesh) on 16 vCPUs (AMD EPYC), summing to 6.4 min.", "r²SCAN relaxation in a fixed cell, 9 runs (48 atoms, 3×3×3 k-mesh): from 16 s (4 steps) to 47 s (6 steps) on 16 vCPUs (AMD EPYC), summing to 4.4 min.", "Together these used 2.9 vCPU-hours.", "Its runs, timed or not, include those on the perfect crystal, but not any shared ones behind its elements' energies and its competing phases."]}}